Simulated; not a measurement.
{"formula": "UAuSn", "space_group": "P6_3/mmc", "property": "altermagnetism and spin splitting", "method": {"name": "r²SCAN", "program": "dft", "known_error": "Its classing of a given order agreed with a second analysis for all 137 antiferromagnets in our tests, so it is as sure as the calculated order and structure."}, "notes": ["These values belong to the calculated collinear order, which may well not be the real one, and another order would have others.", "The values leave out spin–orbit coupling.", "The remaining notes are on the crystal's structure and ground state.", "A partly filled 5f shell has several states in r²SCAN, and a calculation can end in one that is up to 0.1 eV per atom above the lowest, with another gap and another ranking of the magnetic orders. In our tests, r²SCAN's volumes for metals with moments on uranium ran from 4% too small to 7% too large.", "The moments on uranium are the spins alone, without the orbital moment, which opposes the spin and is usually as large or larger. The real moments on uranium, and their order, may be quite different, and in many such metals they vanish.", "DFT can miss strong correlation in the 5f bands of uranium, so the real states at the Fermi level may be quite different.", "r²SCAN can give a metal moments that are too large, or that the real one lacks, and can choose the wrong order."], "caution": "The crystal's structure or ground state is in some doubt; see the notes after the results.", "structure": {"cell": {"a": 4.746, "c": 7.564}, "sites": [["U", "2a", 0, 0, 0], ["Au", "2c", "1/3", "2/3", 0.25], ["Sn", "2d", "1/3", "2/3", 0.75]], "relaxed_in": "r²SCAN", "starting_structure": "a calculated one from the Materials Project"}, "values": {"is_altermagnet": false, "largest_spin_moment_within_a_sphere_μB": 2.81, "best_other_order_less_best_altermagnet_meV_per_magnetic_atom": -94}, "measured": ["Measured on UAuSn (alloy, P63/mmc): ordered moment 1.1 μB (for U, neutron powder diffraction)."], "ground_state": {"method": "r²SCAN", "program": "dft", "energy_above_hull_meV_per_atom": 0, "magnetic_order": "antiferromagnetic"}, "notes_on_the_results": {"notes": ["In the calculated order, spins are parallel out to 3.78 Å, and opposed in 2/3 of the U–U pairs at 4.75 Å and in 2/3 at 6.07 Å. The real crystal's pattern can be another.", "It isn't an altermagnet, since a translation takes one spin's atoms to the other's, which makes the two spins' bands the same at every k-point. Of the orders that were searched, the best altermagnet lies 94 meV per U higher. That compares the best order of each sort on the structure and k-points of the search's rougher runs, and so leaves out what each gains by relaxing.", "The remaining notes are on the crystal's structure and ground state.", "The crystal's relaxation moved far from the starting structure.", "In its magnetic order, a distortion strains the crystal by up to 0.6% and shifts atoms by up to 0.02 Å, which is averaged out in the structure that is given.", "Spin–orbit coupling takes the ground state's density of states at the Fermi level from 0.34 to 0.44 per eV per atom."]}}